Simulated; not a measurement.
{"fragment": "H", "formula": "H", "covered_by": "Cl*, 14 in the cell, or 8.8 a nm²", "face": "MnP-type RhSi(011)", "about": "Part of a network of reactions for the thermal atomic layer deposition of RhSi on itself. The slab was cut from the crystal at rev-vdW-DF2's lattice (a = 5.570, b = 3.107, c = 6.393 Å), and is 7.0 Å thick, with its lowest 50% of atoms held and Si outermost. In rev-vdW-DF2 it had the lowest surface energy of 38 endings of 9 low-index faces that aren't polar, each in its smallest cell, at chemical potentials midway between those of the film's equilibria with its two neighbouring solids. In rev-vdW-DF2's tests of this slab with Cl, CO and an adatom, a finer k-mesh than the energies' moved an energy of adsorption by up to 0.02 eV (1.2%), and more held layers by 0.05 eV (3.8%), where the percentages are of those energies' mean size. The film is taken to be this form of the crystal, though it may grow in another, or be amorphous.", "method": "Plane-wave PAW DFT in our DFT code. rev-vdW-DF2 made the structures and vibrations, from starts that learned potentials proposed, and r²SCAN+rVV10, optB88-vdW and RPBE are single points on those structures. optB88-vdW is close kin to rev-vdW-DF2, so their agreement shows little. RPBE has no dispersion, so it binds large fragments too weakly, to the slab and to each other. A star marks what is adsorbed. Energies are electronic, with no zero-point energy unless they say so. PET-MAD ran with D3 dispersion. The slab is Rh48Si48, with its lowest 48 atoms held, in a cell of 1.58 nm² by 22.5 Å, with a dipole correction. Its k-mesh is 2×2 shifted for structures and 2×2 shifted for energies, which are extrapolated from a Gaussian smearing of 0.2 eV. Each energy had a search for lower electronic states. rev-vdW-DF2's also tested for a magnet, and the other methods have spin only where it found one. In a bond or a structure the slab's atoms are marked (s) and the layer's (l), and z is from the slab's highest atom under the layer alone. Atoms count as bonded within 1.22 times the sum of their covalent radii plus 0.1 Å, and hollows of different stacking aren't told apart. Wavenumbers are with the slab held still, so by the reduced mass the stretch of a bond to one of its atoms is too low, by up to about half where that atom is much the lighter. The layer is held still too, so the stretch of a heavy atom's bond to one of its light atoms can be several times too low. The layer's copies are spectators, and whatever the equation names is added to them. Every structure has that same count, which stay whole on the slab but are arranged anew, and its energy is taken against the layer alone, as its own search arranged it, which needn't be the lowest way. What is added can squeeze the spectators into the rest of a small cell, which can cost more than on a wide face at this coverage. Only a metal atom that is added, bare or in a complex, may bond to spectators, and not if one of its ligands is their like. Any other bond to one counts as another species, and so as another step. Whether such a layer would form, or last at a process's temperature, isn't tested here.", "the_layer_alone_in_rev-vdW-DF2": {"copies_by_their_bonds": {"Cl to 1 Si": 8, "Cl to 2 Rh": 6}}, "known_errors": ["Against 9 binding energies of H, O and small molecules on Ru, Rh and Ir, derived from measurements, the mean absolute error was 0.33 eV (29% of the mean size) in rev-vdW-DF2, 0.49 (43%) in r²SCAN+rVV10, 0.33 (29%) in optB88-vdW and 0.29 (25%) in RPBE. In rev-vdW-DF2, all of them were too strong. RPBE's error is mostly that of NH₃ and two alkanes, which it binds too weakly or not at all. In rev-vdW-DF2, 7 differences between them of over 0.2 eV (0.61 on average) were 25% off, and 100% had the right sign. So rev-vdW-DF2 missed our pass mark (0.2 eV and 25%, with differences under 50% off and 85% right in sign). Trends between faces are barely tested. No measured case had a halogen, a precursor or a large ligand, or was on Mo or a compound.", "That check is of clean faces. Among spectators only two values were checked, water's binding among O on Ru and CO's barrier to burning among O on Rh (with 0.44 of a layer, against the measured 0.5), and the mean absolute error was 0.18 eV (20% of the mean size) in rev-vdW-DF2, 0.33 (37%) in r²SCAN+rVV10, 0.18 (21%) in optB88-vdW and 0.27 (30%) in RPBE. These are too few for a pass.", "A lower arrangement may exist. A fragment that is no step's reactant has seldom had such a start.", "Of 161 random states and tops on covered faces, a search twice as long from another seed found one lower by over 0.1 eV for 29 (18%), by 1.12 eV at most, and only a higher one for 25. It found one for 1 of the 2 that had none.", "In 14 random cases with no spin in the narrower cells, VASP's r²SCAN+rVV10 gave the saddles' heights over their two ends within 0.008 eV of this program's on average (1.0% of their mean size), and 0.04 eV at worst."], "search": "The learned potential PET-MAD relaxed 64 starts, and then 32 changes to the lowest. Some were set aside, as it bonded to a spectator (7 starts). Another learned potential relaxed the lowest again. DFT relaxed 5 of the proposed structures.", "reaction": "0.5 H2(g) → H*", "its_energy_eV": {"covered": {"rev-vdW-DF2": -0.35, "r²SCAN+rVV10": -0.46, "optB88-vdW": -0.28, "RPBE": -0.15, "range": "0.31 eV, 100% of their mean size (0.18 eV without RPBE)", "signs": "agree"}, "clean": {"rev-vdW-DF2": -0.29, "r²SCAN+rVV10": -0.37, "optB88-vdW": -0.31, "RPBE": -0.22}}, "rise_from_the_clean_face_eV": {"rev-vdW-DF2": -0.06, "r²SCAN+rVV10": -0.08, "optB88-vdW": 0.03, "RPBE": 0.08, "range": "0.16 eV, of values near zero (0.11 eV without RPBE)", "signs": "differ, but only by RPBE's"}, "in_rev-vdW-DF2": {"bonded": "H to 1 Rh", "bonded_on_the_clean_face": "H to 1 Si", "bonds_to_the_slab_Å": {"H1–Rh(s)": [1.6]}, "bader_charge_e": -0.04, "work_function_eV": {"the_layer_alone": 6.07, "with_it": 6.05}, "wavenumbers_cm-1": "342 484 1933", "to_the_nearest_spectators_Å": ["H1–Cl(l) 2.93", "H1–Cl(l) 3.05", "H1–Cl(l) 3.39"], "structure_Å": "H1 0.00 0.00 0.35; Rh(s) 0.49 -0.31 -1.14; Cl(l) -0.02 -2.45 1.97; Cl(l) 2.54 0.07 2.03; Cl(l) 0.94 3.19 1.03"}, "run_times": ["a search for a fragment's layers with the learned potential PET-MAD (116 atoms): 2,883 s on 16 vCPUs (AMD EPYC).", "anneals by molecular dynamics, and relaxations with a learned potential, and not DFT (110 atoms): 41 s on one shared H100.", "relaxations with a learned potential, and not DFT, 2 runs (110 to 111 atoms): 1 to 3 s each on one shared H100.", "rev-vdW-DF2 relaxation of a slab in our DFT code, 10 runs (110 to 111 atoms): 69 to 381 s each on 16 vCPUs (AMD EPYC, Intel Xeon).", "rev-vdW-DF2 single point on a slab in our DFT code, with a search for lower electronic states, 4 runs (110 to 111 atoms): 50 to 394 s each on 16 vCPUs (AMD EPYC, Intel Xeon).", "a search for a fragment's poses with the learned potential PET-MAD (97 atoms): 116 s on 16 vCPUs (AMD EPYC).", "a search for a fragment's poses among spectators with the learned potential PET-MAD (111 atoms): 474 s on 16 vCPUs (Intel Xeon).", "r²SCAN+rVV10 single point on a slab in our DFT code, with a search for lower electronic states, 2 runs (110 to 111 atoms): 178 to 186 s each on 16 vCPUs (AMD EPYC).", "optB88-vdW single point on a slab in our DFT code, with a search for lower electronic states, 2 runs (110 to 111 atoms): 42 to 54 s each on 16 vCPUs (AMD EPYC, Intel Xeon).", "RPBE single point on a slab in our DFT code, with a search for lower electronic states, 2 runs (110 to 111 atoms): 32 to 64 s each on 16 vCPUs (AMD EPYC, Intel Xeon).", "rev-vdW-DF2 force constants of an adsorbate by finite differences in our DFT code (111 atoms): 234 s on 16 vCPUs (Intel Xeon)."]}